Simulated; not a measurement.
{"formula": "Zr5FeSn3", "space_group": "P6_3/mcm", "property": "orbital make-up of the electronic states", "method": {"name": "r²SCAN, with Löwdin's projections of the states", "program": "our DFT code", "known_error": "In our tests on 61 crystals, our DFT code and VASP agreed within 0.05 eV on a centre and 1 point on a share nine times in ten, but another choice of orbitals often changes a share by 10 to 60% of itself, and typically moves a centre by 0.1 eV, or by 0.3 for an early metal's d and 0.7 for a metal's p."}, "notes": ["Our DFT code projects the states on free atoms' orbitals, made orthogonal by Löwdin's method, and our own script averages over energy, so counts and shares are approximate.", "A shell's centre is the mean energy of the middle 80% of its filled states, over all its element's atoms, and its marks are the means around their 10% and 90% points. Its count includes its share of the bonds, so a formally empty shell has one too.", "Energies are from the Fermi level, and states are counted down to −12 eV, or −17 for Zr 4d, Sn 5s and Sn 5p. A shell may have gaps between its marks, so its centre is a mean and needn't be a level. Weight in a distant band can pull a mark far out, and the centre too.", "Densities of states are of both spins, and are converged to about 5%, except beside narrow peaks and in dips. Those at the Fermi level are averaged over about 0.1 eV, so beside a steep edge they take in its tail.", "The rest of the states lies in shells that aren't named, such as most elements' outer s, or in no orbital, as between the atoms. Most metals' empty p shells aren't projected on, so their neighbours' counts and shares take in part of that weight.", "These states are calculated without spin–orbit coupling, which would split Sn 5p.", "The remaining notes are on the crystal's structure and ground state.", "r²SCAN puts the magnetic metals Cr, Fe and Co too low in energy beside many of their compounds, so one that has been made can seem unstable, most of all where that element is among its competing phases.", "r²SCAN can give a metal moments that are too large, or that the real one lacks, and can choose the wrong order."], "values": {"filled_shells": {"Zr 4d": {"electrons_per_atom": 3.2, "centre_eV": -1.68, "lower_mark_eV": -4.7, "upper_mark_eV": -0.3}, "Fe 3d": {"electrons_per_atom": 6.7, "centre_eV": -2.22, "lower_mark_eV": -3.5, "upper_mark_eV": -0.8}, "Sn 5s": {"electrons_per_atom": 1.3, "centre_eV": -7.78, "lower_mark_eV": -8.8, "upper_mark_eV": -5.0}, "Sn 5p": {"electrons_per_atom": 3.0, "centre_eV": -2.59, "lower_mark_eV": -4.6, "upper_mark_eV": -1.0}}, "states_at_the_fermi_level_per_eV_per_atom": 0.59, "mean_states_per_eV_per_atom_in_ranges_from_the_fermi_level": {"−1.5 to 0 eV": 0.93, "−0.3 to 0 eV": 0.71, "0 to 0.3 eV": 0.6, "0 to 1.5 eV": 0.55}, "shares_at_the_fermi_level_percent": {"Zr 4d": 80, "Fe 3d": 7, "Sn 5p": 6, "the rest": 6}, "states_at_the_fermi_level_per_eV_per_atom_of_its_element": {"Zr 4d": 0.85, "Fe 3d": 0.36, "Sn 5s": 0.007, "Sn 5p": 0.11}}, "structure": {"cell": {"a": 8.67, "c": 5.869}, "sites": [["Zr", "4d", "1/3", "2/3", 0], ["Zr", "6g", 0.2582, 0, 0.25], ["Fe", "2b", 0, 0, 0], ["Sn", "6g", 0.6122, 0, 0.25]], "relaxed_in": "r²SCAN", "starting_structure": "a guess, made by putting other elements into a known structure and scaling its cell"}, "ground_state": {"method": "r²SCAN", "program": "our DFT code", "energy_above_hull_meV_per_atom": 26, "magnetic_order": "ferromagnetic"}, "notes_on_the_results": {"notes": ["Within 1.5 eV of the Fermi level the density of states, per eV and atom and averaged over about 0.1 eV, is highest (1.37) at −1.05 eV. Within 1.5 eV of the Fermi level it is lowest (0.41) at +0.80 eV."]}, "run_times": {"this_property": ["Our DFT code, r²SCAN single point with density of states (18 atoms, 150 k-points, 891-point k-mesh for the density of states, spin-polarised): 55 s on 16 vCPUs (AMD EPYC)."]}}